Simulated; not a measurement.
{"material": "amorphous SiO₂/largely crystalline HfO₂ with an oxide layer of 75% La and 25% Mg", "family": "dipole layers between amorphous silica and largely crystalline hafnia", "design": {"dopant": "La", "codopant": "Mg", "share": 25}, "added_cations_1e14_per_cm2": {"La": 5.44, "Mg": 1.81}, "method": "Learned potentials made this structure. NEP89 quenched the two films, and PET-MAD relaxed them, and then, with every mass set to 25 u, melted the middle of the stack at 5000 K, held it at 3200 K for 4.5 ps, cooled it to 1400 K in 9 ps and then to 100 K, and relaxed it. r²SCAN at 500 eV (PAW, Γ point, dipole correction) then relaxed it for up to 12 steps, towards 0.12 eV/Å. Atoms tagged 0 stayed where the potentials put them, and those tagged 2 moved as one body. The undoped stacks' and crystalline oxides' values were calculated beforehand in the DFT code, with the same PAW files. A threshold shift is the vacuum step of a blank, which is the same stack with a layer of HfO₂, less this stack's.", "check_against_measurements": "This method missed its check: for six elements, differences between mean shifts were 0.32 V off, where 0.25 was allowed and predicting no change gives 0.44. That supports a large change's direction, and not its size. The other quantities are unchecked.", "limits": "There is no silicon channel, gate metal or fixed charge, and the layer was put at the interface by hand. The potentials have no explicit long-range electrostatics. PET-MAD's energies favour large dipoles more than r²SCAN's do, so it probably exaggerates differences between layers. The slab's free faces can set its gap. The melt's height is fixed by an assumed volume for each oxide, which the added thickness mostly repeats.", "note": "This is one small glass. Its step scatters from glass to glass by 0.6 to 1.2 V, depending on the layer, so only the mean of many is a prediction. A state's shares are as the DFT code divides it among the atoms, and another division would give other shares.", "zero_of_the_shifts": "The blank only adds HfO₂ to HfO₂, which should shift nothing, yet its vacuum step lies 0.26 ± 0.05 V from that of the stack with no layer, for an unknown cause. So the zero of these shifts is unsure by about that much, and those from the blank were mostly more negative than the measured ones.", "threshold_shift_of_all_cells_V": {"mean": -0.544, "standard_error": 0.069, "cells": 126, "mean_from_the_stack_with_no_layer": -0.279}, "r2SCAN": {"vacuum_step_hafnia_less_silica_eV": -1.647, "slab_gap_eV": 3.727, "highest_filled_state_shares": {"Si": 0.0, "O": 0.9, "Hf": 0.02, "La": 0.07, "Mg": 0.01}, "lowest_empty_state_shares": {"Si": 0.0, "O": 0.39, "Hf": 0.61, "La": 0.0, "Mg": 0.0}, "threshold_shift_V": 0.174, "largest_force_left_eV_per_angstrom": 0.493, "dopants": {"La": {"effective_coordination_number": 5.23, "oxygen_bond_angstrom": 2.421, "share_of_its_oxygens_on_Si": 0.6, "share_of_its_oxygens_on_Hf": 0.4}, "Mg": {"effective_coordination_number": 5.03, "oxygen_bond_angstrom": 2.077, "share_of_its_oxygens_on_Si": 0.09, "share_of_its_oxygens_on_Hf": 0.82}}, "Si_O_Si_bridges": 42, "oxygens_on_one_Si": 12, "O_O_bonds": 0}, "structure_from_the_learned_potentials": {"cell_angstrom": [10.5, 10.5, 29.0], "elements": "Si Si O O O O O Si O O Si O O O Si O O O Si O O Si Si O O O O Si O O O O Si O Si O Si O Si O O O O O Si O Si Si Si O O Si Si O O O O O O Si O O O O O Si O Si Si O Si O O O O Hf O Hf Hf Hf O O O O O O Hf Hf Hf O O O Hf Hf Hf O O O O O Hf O O O O Hf Hf O O Hf O Hf O O O Hf Hf O O O Hf Hf O O Hf O Hf Hf O Hf O Hf O O O O O O O O O O O O La La O O La O La Mg O O O O O O O O La Mg La", "tags": "0001110101000000110010010001101100011110110111111000000001011011000101102221221221121121121221121121222211112222121212121211112221221111111122221111111111111111111", "positions_angstrom": [[7.484, 8.54, 6.153], [7.099, 0.85, 6.141], [1.597, 6.34, 5.81], [6.224, 1.485, 12.047], [5.827, 4.735, 12.183], [8.234, 0.015, 11.335], [4.735, 9.194, 8.819], [3.074, 10.286, 11.146], [6.748, 2.186, 5.275], [1.851, 0.007, 12.204], [2.865, 2.581, 6.278], [6.34, 3.605, 7.385], [8.898, 7.745, 6.199], [1.711, 3.65, 5.841], [1.023, 4.974, 6.452], [5.766, 0.5, 7.041], [3.859, 5.529, 10.609], [7.325, 6.972, 13.951], [5.43, 6.338, 5.916], [4.28, 2.982, 5.638], [7.967, 2.504, 10.298], [6.027, 9.98, 8.291], [9.657, 0.68, 7.971], [10.312, 2.712, 11.439], [5.428, 6.012, 7.531], [2.886, 7.628, 7.767], [1.308, 4.886, 8.054], [5.178, 4.566, 10.733], [1.222, 5.974, 10.458], [9.919, 5.189, 6.26], [6.48, 0.415, 9.53], [8.268, 7.884, 10.649], [6.574, 5.019, 8.168], [10.076, 2.051, 8.766], [5.82, 3.424, 5.844], [2.207, 3.525, 10.25], [7.198, 1.132, 10.808], [4.386, 10.186, 12.081], [0.621, 9.512, 12.794], [6.456, 7.503, 5.487], [3.131, 1.107, 10.189], [9.659, 4.58, 9.657], [7.07, 8.876, 7.701], [3.914, 2.119, 13.222], [7.681, 5.654, 14.913], [6.442, 5.075, 9.775], [2.388, 4.973, 11.052], [5.006, 0.939, 13.011], [9.02, 9.314, 10.551], [3.097, 2.569, 7.877], [2.08, 8.963, 5.681], [1.762, 10.338, 6.512], [2.645, 7.499, 6.163], [8.332, 1.097, 7.161], [2.472, 10.2, 7.955], [7.482, 9.965, 5.341], [10.321, 6.966, 8.211], [2.706, 8.975, 10.25], [4.007, 6.961, 5.473], [0.356, 5.635, 9.133], [5.469, 0.271, 14.435], [2.395, 1.121, 5.757], [9.402, 9.976, 9.066], [4.742, 3.163, 9.989], [0.201, 0.15, 6.841], [9.241, 6.435, 7.09], [7.943, 5.784, 7.781], [9.555, 2.923, 10.062], [3.154, 8.936, 8.689], [10.364, 9.133, 11.43], [3.294, 2.57, 9.501], [5.884, 4.93, 5.189], [5.642, 4.226, 21.795], [5.644, 7.727, 21.788], [8.17, 0.733, 21.989], [0.496, 7.589, 19.613], [8.167, 7.731, 21.986], [4.386, 0.727, 23.372], [5.487, 0.551, 19.605], [9.635, 4.229, 23.384], [2.916, 7.724, 21.979], [1.176, 9.582, 16.453], [6.926, 6.057, 20.12], [0.395, 0.74, 21.791], [1.967, 5.239, 15.471], [1.982, 7.599, 18.177], [4.387, 4.225, 23.378], [8.166, 2.478, 18.326], [10.341, 0.462, 15.829], [5.676, 2.479, 23.752], [9.656, 5.977, 19.817], [0.391, 4.227, 21.801], [9.636, 7.73, 23.373], [8.209, 6.02, 18.346], [0.237, 4.23, 19.658], [3.236, 2.473, 23.807], [9.072, 0.387, 18.893], [3.84, 2.576, 16.248], [0.427, 9.482, 23.735], [1.478, 4.228, 18.015], [1.804, 9.478, 22.268], [0.394, 7.726, 21.79], [2.92, 0.73, 21.982], [3.237, 9.475, 23.793], [9.366, 4.282, 18.055], [0.293, 0.94, 19.723], [5.606, 4.373, 19.66], [6.717, 7.778, 17.924], [8.486, 5.985, 23.806], [9.639, 0.731, 23.376], [5.646, 0.737, 21.793], [1.8, 2.477, 22.281], [0.837, 2.177, 15.176], [5.675, 9.478, 23.74], [3.915, 3.689, 19.024], [7.052, 5.979, 22.278], [2.756, 2.594, 17.864], [8.167, 4.23, 21.998], [9.138, 2.019, 16.685], [3.237, 5.98, 23.804], [5.574, 7.761, 19.638], [7.054, 9.482, 22.276], [9.483, 2.596, 19.881], [8.464, 6.082, 16.312], [8.02, 9.475, 17.973], [6.53, 2.386, 20.032], [4.384, 7.724, 23.368], [1.799, 5.974, 22.28], [8.488, 9.48, 23.804], [2.618, 9.679, 17.986], [0.426, 5.982, 23.752], [7.052, 2.481, 22.283], [3.993, 9.477, 16.564], [9.353, 8.001, 18.489], [6.825, 9.506, 20.079], [8.64, 9.793, 16.186], [1.619, 5.897, 20.187], [4.533, 6.147, 19.219], [6.931, 4.237, 18.195], [1.554, 2.53, 20.161], [8.488, 2.48, 23.811], [5.675, 5.978, 23.744], [0.428, 2.477, 23.755], [2.916, 4.226, 21.995], [10.416, 4.192, 15.855], [5.8, 8.386, 15.136], [8.808, 4.873, 14.009], [6.548, 0.676, 17.858], [1.454, 2.326, 12.937], [1.334, 1.02, 17.976], [7.946, 5.965, 11.883], [2.784, 5.676, 18.627], [4.248, 9.228, 19.477], [1.185, 8.209, 13.485], [10.416, 0.048, 13.835], [1.267, 9.544, 19.974], [3.852, 0.948, 18.487], [2.328, 4.625, 12.611], [4.236, 6.999, 14.741], [6.302, 4.9, 15.24], [4.188, 4.493, 14.453], [4.858, 0.86, 16.288], [2.089, 7.51, 15.382]]}, "structure_after_r2SCAN": {"cell_angstrom": [10.5, 10.5, 29.0], "elements": "Si Si O O O O O Si O O Si O O O Si O O O Si O O Si Si O O O O Si O O O O Si O Si O Si O Si O O O O O Si O Si Si Si O O Si Si O O O O O O Si O O O O O Si O Si Si O Si O O O O Hf O Hf Hf Hf O O O O O O Hf Hf Hf O O O Hf Hf Hf O O O O O Hf O O O O Hf Hf O O Hf O Hf O O O Hf Hf O O O Hf Hf O O Hf O Hf Hf O Hf O Hf O O O O O O O O O O O O La La O O La O La Mg O O O O O O O O La Mg La", "tags": "0001110101000000110010010001101100011110110111111000000001011011000101102221221221121121121221121121222211112222121212121211112221221111111122221111111111111111111", "positions_angstrom": [[7.484, 8.54, 6.153], [7.099, 0.85, 6.141], [1.597, 6.34, 5.81], [6.325, 1.688, 11.917], [5.824, 4.705, 12.152], [8.235, 0.068, 11.265], [4.735, 9.194, 8.819], [3.122, 10.276, 11.133], [6.748, 2.186, 5.275], [2.085, -0.169, 12.391], [2.865, 2.581, 6.278], [6.34, 3.605, 7.385], [8.898, 7.745, 6.199], [1.711, 3.65, 5.841], [1.023, 4.974, 6.452], [5.766, 0.5, 7.041], [3.858, 5.531, 10.617], [7.441, 7.217, 13.53], [5.43, 6.338, 5.916], [4.28, 2.982, 5.638], [7.981, 2.572, 10.16], [6.027, 9.98, 8.291], [9.657, 0.68, 7.971], [10.288, 2.795, 11.41], [5.428, 6.012, 7.531], [2.886, 7.628, 7.767], [1.308, 4.886, 8.054], [5.156, 4.533, 10.722], [1.231, 6.04, 10.424], [9.919, 5.189, 6.26], [6.484, 0.448, 9.489], [8.436, 7.943, 10.583], [6.574, 5.019, 8.168], [10.076, 2.051, 8.766], [5.82, 3.424, 5.844], [2.187, 3.572, 10.266], [7.245, 1.209, 10.703], [4.57, 10.284, 11.84], [0.571, 9.643, 12.717], [6.456, 7.503, 5.487], [2.953, 1.138, 10.224], [9.664, 4.622, 9.621], [7.07, 8.876, 7.701], [3.934, 2.219, 12.876], [7.768, 5.996, 14.593], [6.411, 5.06, 9.76], [2.367, 5.033, 11.048], [5.075, 1.095, 12.763], [9.077, 9.406, 10.485], [3.097, 2.569, 7.877], [2.08, 8.963, 5.681], [1.762, 10.338, 6.512], [2.645, 7.499, 6.163], [8.332, 1.097, 7.161], [2.472, 10.2, 7.955], [7.482, 9.965, 5.341], [10.321, 6.966, 8.211], [2.725, 8.97, 10.25], [4.007, 6.961, 5.473], [0.369, 5.664, 9.114], [5.541, 0.474, 14.182], [2.395, 1.121, 5.757], [9.364, 9.96, 8.974], [4.701, 3.147, 9.965], [0.201, 0.15, 6.841], [9.241, 6.435, 7.09], [7.943, 5.784, 7.781], [9.569, 2.967, 10.016], [3.154, 8.936, 8.689], [10.511, 9.49, 11.217], [3.24, 2.578, 9.503], [5.884, 4.93, 5.189], [5.531, 4.555, 21.243], [5.534, 8.056, 21.237], [8.059, 1.062, 21.438], [0.427, 7.9, 19.094], [8.056, 8.06, 21.434], [4.275, 1.055, 22.821], [5.367, 0.874, 19.081], [9.524, 4.558, 22.833], [2.805, 8.052, 21.428], [1.199, 9.882, 15.973], [6.773, 6.409, 19.592], [0.284, 1.068, 21.239], [2.451, 5.687, 15.724], [1.878, 7.949, 17.664], [4.276, 4.553, 22.826], [8.074, 2.865, 17.824], [10.342, 0.805, 15.579], [5.565, 2.807, 23.2], [9.555, 6.312, 19.334], [0.28, 4.556, 21.25], [9.525, 8.058, 22.822], [8.127, 6.384, 17.888], [0.143, 4.556, 19.156], [3.125, 2.801, 23.255], [8.964, 0.77, 18.355], [3.934, 2.788, 15.681], [0.316, 9.81, 23.184], [1.275, 4.367, 17.517], [1.693, 9.806, 21.716], [0.282, 8.054, 21.239], [2.809, 1.058, 21.43], [3.126, 9.803, 23.242], [9.244, 4.636, 17.571], [0.183, 1.284, 19.209], [5.424, 4.711, 19.081], [6.615, 8.106, 17.384], [8.375, 6.313, 23.254], [9.528, 1.059, 22.824], [5.535, 1.066, 21.241], [1.689, 2.806, 21.729], [1.068, 2.544, 15.07], [5.564, 9.806, 23.188], [3.811, 4.014, 18.264], [6.941, 6.308, 21.726], [2.645, 2.865, 17.13], [8.056, 4.559, 21.446], [9.097, 2.44, 16.194], [3.126, 6.308, 23.252], [5.431, 8.065, 19.08], [6.943, 9.81, 21.725], [9.369, 2.934, 19.389], [8.595, 6.528, 15.901], [7.923, 9.811, 17.516], [6.401, 2.714, 19.48], [4.273, 8.053, 22.816], [1.688, 6.303, 21.728], [8.377, 9.809, 23.252], [2.537, 9.984, 17.543], [0.315, 6.31, 23.2], [6.941, 2.809, 21.731], [3.943, 9.654, 16.153], [9.237, 8.366, 18.076], [6.72, 9.833, 19.54], [8.649, 10.145, 15.774], [1.543, 6.191, 19.593], [4.387, 6.48, 18.592], [6.829, 4.597, 17.713], [1.447, 2.834, 19.654], [8.377, 2.808, 23.26], [5.564, 6.307, 23.193], [0.317, 2.805, 23.203], [2.805, 4.554, 21.444], [10.478, 4.543, 15.495], [5.9, 8.621, 14.718], [8.82, 5.063, 13.743], [6.416, 0.946, 17.336], [1.569, 2.307, 12.755], [1.19, 1.302, 17.456], [8.035, 5.975, 11.613], [2.659, 5.932, 17.755], [4.142, 9.582, 19.037], [0.661, 8.221, 13.415], [10.493, 0.398, 13.592], [1.18, 9.876, 19.465], [3.723, 1.279, 17.935], [2.218, 4.746, 12.615], [4.321, 7.321, 14.147], [6.374, 5.362, 15.044], [4.309, 4.797, 14.236], [4.873, 1.052, 15.933], [2.271, 7.904, 14.981]]}, "run_times": ["melt and quench of 2 cells with the learned potential PET-MAD, 64 runs (163 atoms): 2,056 to 5,463 s each on 4 vCPUs (AMD EPYC, Intel Xeon).", "r²SCAN relaxation, 126 runs (163 atoms): 130 to 1,142 s each on 16 vCPUs (AMD EPYC, Intel Xeon).", "HSE06 single point, 4 runs (163 atoms): 418 to 1,018 s each on 16 vCPUs (AMD EPYC, Intel Xeon)."]}